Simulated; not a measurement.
{"formula": "BaPd3AsP", "space_group": "Cmcm", "property": "Bader charges", "method": {"name": "r²SCAN, with Bader's analysis of the density", "program": "our DFT code", "known_error": "In our tests on over 100 crystals, our DFT code's and VASP's mean charges of an element differed by 0.01 e in the median, and by about 0.3 e at most, in perchlorates, where our DFT code's match a calculation with all the electrons."}, "notes": ["Sites are numbered by element in the order of the structure's list, and are given only where an element's atoms differ by 0.05 e or more.", "A Bader charge is not an oxidation state: in a salt it's usually smaller, and in an alloy it also counts how the atoms share the space.", "Our own script averages the atoms' charges, and gives any maximum of the density on a bond between two like atoms of a non-metal or metalloid to those atoms.", "Electrons between the atoms, as in an electride, count as an atom's unless the density has a maximum there."], "structure": {"cell": {"a": 6.814, "b": 12.16, "c": 6.334}, "sites": [["Ba", "4c", 0, 0.2461, 0.25], ["Pd", "4c", 0, 0.7684, 0.25], ["Pd", "8e", 0.2978, 0, 0], ["As", "4c", 0, 0.9643, 0.25], ["P", "4c", 0, 0.5839, 0.25]], "relaxed_in": "r²SCAN", "starting_structure": "a calculated one from the Alexandria database"}, "values": {"mean_charges_e": {"Ba": 1.38, "Pd": -0.32, "As": -0.32, "P": -0.1}, "charges_of_unlike_sites_e": {"Pd1": -0.61, "Pd2": -0.17}, "mean_basin_volumes_Å3": {"Ba": 27.2, "Pd": 22.2, "As": 20.9, "P": 16.6}}, "ground_state": {"method": "r²SCAN", "program": "our DFT code", "energy_above_hull_meV_per_atom": 83, "magnetic_order": "none"}, "run_times": {"this_property": ["Our DFT code, r²SCAN single point with Bader charges (12 atoms, 320 k-points): 56 s on 4 vCPUs (Intel Xeon)."]}}